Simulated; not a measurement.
{"formula": "Sn", "space_group": "I4_1/amd", "property": "barrier to an atom's migration", "of": {"atom": "Sn", "mechanism": "vacancy", "path": "the easiest"}, "method": {"name": "r²SCAN in a supercell, on paths from nudged elastic bands in the learned potential PET-MAD", "program": "The DFT code, with UPET 0.3.1 and ASE 3.30 for the paths", "known_error": "For vacancies in eight pure metals in our tests, plain r²SCAN missed measured barriers by 0.12 eV on average."}, "notes": ["The barrier is the least energy, above the lowest form of one isolated vacancy, at which the hops that were found join into an endless path. The energy to make the vacancy, its binding to other defects, and zero-point motion are left out.", "The supercell has 48 atoms and repeats every 11.8 Å, with the crystal's lattice held. The vacancy is neutral, since the crystal is a metal.", "The potential's own values, the neighbours at the saddle and the size corrections come from structures that the learned potential PET-MAD relaxed and DFT didn't. The potential was trained on r²SCAN.", "Each energy has its own size correction, for the strain between the defect and its periodic copies, which the potential finds in a cell of 288 atoms.", "The search follows a limited number of forms and hops, and can miss a lower path.", "Fixed settings of the search for hops, unless a run says otherwise: BFGS relaxes the defect's forms to 0.015 eV/Å or for 150 steps, whichever comes first. A band starts with 5 to 9 images between its ends, and has springs of 1 eV/Å² and the improved tangent. FIRE moves it to 0.3 eV/Å or for 25 steps, and then, with its top image climbing and looser limits for the others, to 0.04 eV/Å or for 80 steps. A band that passes a resting place is split there. A top image that hasn't settled is then moved on its own, by BFGS. A hop is given up if its ends relax to other places, if over 0.12 eV/Å is left on its top image, or if an atom jumps over 2.2 Å between images. In a larger cell BFGS relaxes each form and saddle to 0.01 eV/Å or for 110 steps, with a saddle kept from moving along its band. Any band still running 120 minutes into the search is stopped, and so is any relaxation at 180 minutes.", "Fixed settings of DFT's correction of a hop: it takes up to 10 quasi-Newton steps, which start from the potential's force constants and move no atom over 0.2 Å. They end once the next is predicted to change the energy by under 0.02 eV, or 0.06 after the last that is allowed, and that change is added. A saddle whose first forces reach 0.15 eV/Å (rms) is also tested by a step off it.", "The values leave out spin–orbit coupling.", "The remaining notes are on the crystal's structure and ground state.", "A real form can lie above another if it is made at high pressure or temperature. DFT can also misrank two forms, as r²SCAN puts rutile above anatase, and hcp Co above bcc.", "r²SCAN puts grey tin, the reference for Sn, about 0.1 eV per atom too far below white tin, the metal (against the real difference in Mehl et al., arXiv:2010.07168). So a metal's formation energy can be about 0.1 eV too high for each Sn atom, as our fit to measured intermetallics also finds, with a wide scatter. That changes its energy above the hull only where elemental Sn is a competing phase."], "caution": "Some of these results are doubtful; see the notes after them.", "values": {"barrier_eV": 0.12, "path_crosses_the_crystal": "along c", "hops_calculated_in_DFT": [{"between": "two Sn sites", "length_Å": 3.19, "direction": "along c", "saddle_above_the_lowest_form_eV": 0.12}, {"between": "two Sn sites", "length_Å": 3.05, "direction": "along ⟨201⟩", "saddle_above_the_lowest_form_eV": 0.17}], "neighbours_of_the_moving_atom": {"at_the_limiting_saddle": "4 Sn at 3.01 Å", "nearest_other_atom_there": "Sn at 3.73 Å", "nearest_Sn_there_had_they_not_moved": "3.05 Å", "nearest_Sn_when_it_is_on_its_lattice_site": "6 at 3.05 to 3.19 Å"}, "size_correction_in_the_barrier_eV": -0.05, "by_the_learned_potential_alone": {"barrier_eV": 0.23, "energies_along_the_limiting_hop_without_size_correction_eV": [0.0, 0.12, 0.24, 0.27, 0.25, 0.14, 0.0], "limiting_hop_bows_by_Å": 0.0}}, "structure": {"origin_choice": 2, "cell": {"a": 5.881, "c": 3.19}, "sites": [["Sn", "4a", 0, 0.75, 0.125]], "relaxed_in": "r²SCAN", "starting_structure": "a measured one from the Crystallography Open Database"}, "ground_state": {"method": "r²SCAN", "program": "dft", "energy_above_hull_meV_per_atom": 126, "magnetic_order": "none"}, "notes_on_the_results": {"notes": ["For the vacancy and the saddle, DFT's energy is that of a structure which the potential relaxed and DFT didn't, since DFT's forces on it were already small.", "On the potential's vacancy and saddle, r²SCAN found forces of 0.04 eV/Å (rms), so small that the energy to be gained by relaxing was only estimated.", "Joining hops into one network in all three directions takes 0.17 eV, by a calculation that rests partly on structures which only the potential relaxed.", "In the supercell the potential has 0.27 eV for the saddle that limits its own easiest path, and on the same structures, with no atom moved, a second potential, PET-OMat, has 0.15 eV.", "The remaining notes are on the crystal's structure and ground state.", "Another structure of this formula, a measured one (COD 9008568) in space group Fd-3m, lies 126 meV per atom below the crystal."]}, "run_times": {"this_property": ["The learned potential PET-MAD, relaxations and nudged elastic bands for a vacancy's hops (47 atoms, at least 3 paths, minima and saddles relaxed again with 287 atoms): 60 s on 16 vCPUs (Intel Xeon).", "The learned potential PET-MAD, finite-difference Hessian to precondition DFT's steps, 3 runs (47 atoms): 21 to 36 s each on 4 vCPUs, summing to 83 s.", "r²SCAN single point, 4 runs (47 atoms, 75 k-points): 63 s to 3.4 min each on 16 vCPUs, summing to 7.3 min.", "Together these used 2.3 vCPU-hours."]}}